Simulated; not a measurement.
{"formula": "La6Sb3Se2S", "space_group": "C2/m", "property": "Bader charges", "method": {"name": "r²SCAN+rVV10, with Bader's analysis of the density", "program": "our DFT code", "known_error": "In our tests on over 100 crystals, our DFT code's and VASP's mean charges of an element differed by 0.01 e in the median, and by about 0.3 e at most, in perchlorates, where our DFT code's match a calculation with all the electrons."}, "notes": ["A Bader charge is not an oxidation state: in a salt it's usually smaller, and in an alloy it also counts how the atoms share the space.", "Our own script averages the atoms' charges, and gives any maximum of the density on a bond between two like atoms of a non-metal or metalloid to those atoms.", "Electrons between the atoms, as in an electride, count as an atom's unless the density has a maximum there.", "The values leave out spin–orbit coupling."], "structure": {"cell": {"a": 19.305, "b": 4.45, "c": 8.848, "beta": 102.8}, "sites": [["La", "4i", 0.1607, 0, 0.5867], ["La", "4i", 0.1686, 0, 0.0784], ["La", "4i", 0.4988, 0, 0.2636], ["Sb", "2a", 0, 0, 0], ["Sb", "4i", 0.3318, 0, 0.6658], ["Se", "4i", 0.3339, 0, 0.1665], ["S", "2c", 0, 0, 0.5]], "relaxed_in": "r²SCAN+rVV10", "starting_structure": "a calculated one from the Alexandria database"}, "values": {"mean_charges_e": {"La": 1.58, "Sb": -1.67, "Se": -1.46, "S": -1.54}, "mean_basin_volumes_Å3": {"La": 23.9, "Sb": 42.4, "Se": 34.3, "S": 31.0}}, "ground_state": {"method": "r²SCAN+rVV10", "program": "our DFT code", "energy_above_hull_meV_per_atom": 21, "magnetic_order": "none"}, "run_times": {"this_property": ["Our DFT code, r²SCAN+rVV10 single point with Bader charges (12 atoms, 270 k-points): 32 s on 16 vCPUs (AMD EPYC)."]}}